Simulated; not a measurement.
{"material": "amorphous SiO₂/largely crystalline HfO₂ with an oxide layer of 75% Mo and 25% Ti", "family": "dipole layers between amorphous silica and largely crystalline hafnia", "design": {"dopant": "Mo", "codopant": "Ti", "share": 25}, "added_cations_1e14_per_cm2": {"Mo": 5.44, "Ti": 1.81}, "method": "Learned potentials made this structure. NEP89 quenched the two films, and PET-MAD relaxed them, and then, with every mass set to 25 u, melted the middle of the stack at 5000 K, held it at 3200 K for 4.5 ps, cooled it to 1400 K in 9 ps and then to 100 K, and relaxed it. r²SCAN at 500 eV (PAW, Γ point, dipole correction) then relaxed it for up to 12 steps, towards 0.12 eV/Å. Atoms tagged 0 stayed where the potentials put them, and those tagged 2 moved as one body. The undoped stacks' and crystalline oxides' values were calculated beforehand in the DFT code, with the same PAW files. A threshold shift is the vacuum step of a blank, which is the same stack with a layer of HfO₂, less this stack's.", "check_against_measurements": "This method missed its check: for six elements, differences between mean shifts were 0.32 V off, where 0.25 was allowed and predicting no change gives 0.44. That supports a large change's direction, and not its size. The other quantities are unchecked. No measured shift was compared for Mo. Measured with Ti alone, in other stacks: about +0.25 V for 1 nm of its oxide (Maeng et al., Applied Physics Letters 96, 082905, 2010).", "limits": "There is no silicon channel, gate metal or fixed charge, and the layer was put at the interface by hand. The potentials have no explicit long-range electrostatics. PET-MAD's energies favour large dipoles more than r²SCAN's do, so it probably exaggerates differences between layers. The slab's free faces can set its gap. The melt's height is fixed by an assumed volume for each oxide, which the added thickness mostly repeats.", "note": "This is one small glass. Its step scatters from glass to glass by 0.6 to 1.2 V, depending on the layer, so only the mean of many is a prediction. A state's shares are as the DFT code divides it among the atoms, and another division would give other shares.", "zero_of_the_shifts": "The blank only adds HfO₂ to HfO₂, which should shift nothing, yet its vacuum step lies 0.26 ± 0.05 V from that of the stack with no layer, for an unknown cause. So the zero of these shifts is unsure by about that much, and those from the blank were mostly more negative than the measured ones.", "threshold_shift_of_all_cells_V": {"mean": -0.298, "standard_error": 0.073, "cells": 119, "mean_from_the_stack_with_no_layer": -0.015}, "r2SCAN": {"vacuum_step_hafnia_less_silica_eV": -1.405, "slab_gap_eV": 2.77, "highest_filled_state_shares": {"O": 0.95, "Si": 0.0, "Hf": 0.05, "Mo": 0.0, "Ti": 0.0}, "lowest_empty_state_shares": {"O": 0.34, "Si": 0.01, "Hf": 0.0, "Mo": 0.59, "Ti": 0.05}, "threshold_shift_V": 0.115, "largest_force_left_eV_per_angstrom": 0.115, "dopants": {"Mo": {"effective_coordination_number": 4.0, "oxygen_bond_angstrom": 1.799, "share_of_its_oxygens_on_Si": 0.12, "share_of_its_oxygens_on_Hf": 0.4}, "Ti": {"effective_coordination_number": 4.27, "oxygen_bond_angstrom": 1.84, "share_of_its_oxygens_on_Si": 0.33, "share_of_its_oxygens_on_Hf": 0.0}}, "Si_O_Si_bridges": 45, "oxygens_on_one_Si": 6, "O_O_bonds": 0}, "structure_from_the_learned_potentials": {"cell_angstrom": [10.5, 10.5, 30.0], "elements": "O O O Si O Si Si Si Si O O O Si O O Si O O Si O Si O O Si O Si O Si O Si O O O O O Si O O Si O Si O O O O O O Si O O O O O O O Si O Si Si Si Si O Si O O O O O Si O O O O Hf O Hf Hf O O O O O O O O O Hf Hf O O O Hf O Hf O O O O Hf O Hf O O O Hf O Hf Hf O O O O Hf Hf Hf O Hf Hf O Hf O O O Hf Hf Hf O O O Hf O Hf O O O O O O O O Hf O O O O O O O O O O O O O O Mo O O Mo O O O Mo Ti O O Mo Mo O Ti Mo O O O", "tags": "101001111001011111000011000010001111110101010010000100011110101101010100221221221222211121211122222122112111212212211112111122121221112121111222111111111111111111111111111111", "positions_angstrom": [[2.658, 5.213, 10.183], [8.64, 5.703, 7.428], [1.956, 9.751, 9.033], [5.654, 4.928, 6.619], [6.681, 10.021, 8.728], [6.016, 0.962, 9.015], [10.304, 3.322, 11.31], [2.421, 6.378, 11.297], [1.507, 4.752, 9.131], [6.353, 4.644, 8.065], [8.553, 8.902, 7.31], [0.977, 3.249, 12.43], [1.719, 0.686, 8.409], [9.824, 9.973, 14.381], [7.254, 5.983, 11.586], [8.494, 0.931, 10.62], [4.605, 0.951, 9.825], [8.053, 0.403, 12.089], [2.967, 1.622, 5.84], [2.766, 3.223, 5.529], [8.082, 9.222, 8.808], [2.188, 3.916, 7.898], [7.924, 7.865, 9.724], [3.323, 1.633, 10.598], [8.873, 7.211, 5.281], [7.969, 4.474, 8.275], [9.904, 9.843, 5.269], [2.728, 4.519, 6.483], [9.752, 1.899, 10.816], [0.227, 0.651, 5.81], [0.451, 7.987, 6.651], [4.494, 1.259, 5.347], [6.528, 3.424, 11.87], [9.041, 10.23, 9.653], [8.137, 4.348, 9.831], [2.686, 8.361, 9.29], [1.989, 1.733, 9.659], [6.134, 8.292, 11.619], [8.563, 2.838, 5.887], [3.966, 2.986, 11.268], [8.208, 5.837, 5.858], [7.203, 1.65, 9.905], [2.876, 1.287, 7.434], [4.91, 1.448, 13.143], [8.455, 3.114, 7.501], [5.592, 3.574, 5.753], [2.773, 0.739, 11.83], [9.53, 8.482, 6.097], [0.432, 0.506, 7.426], [6.58, 5.996, 5.81], [1.726, 0.815, 5.148], [1.802, 7.62, 10.446], [4.114, 5.325, 6.744], [0.811, 6.047, 8.437], [7.326, 1.817, 5.472], [7.522, 7.545, 11.28], [4.171, 9.355, 12.775], [3.664, 0.352, 13.123], [4.536, 8.304, 11.592], [1.43, 6.865, 7.185], [5.087, 2.954, 12.469], [1.761, 5.754, 6.034], [7.683, 4.453, 11.384], [0.344, 4.028, 9.959], [8.563, 4.352, 5.202], [3.829, 6.874, 11.945], [5.712, 1.647, 7.586], [4.116, 8.613, 10.028], [5.797, 2.002, 6.015], [8.576, 8.128, 12.367], [2.737, 7.598, 7.815], [9.898, 2.016, 5.506], [8.232, 3.046, 23.038], [9.706, 10.044, 24.423], [6.102, 7.572, 18.933], [9.707, 3.045, 24.423], [1.868, 8.294, 23.32], [6.878, 4.781, 21.027], [0.501, 4.793, 24.791], [2.981, 6.544, 23.035], [4.694, 5.155, 16.658], [5.702, 6.546, 22.842], [8.56, 1.296, 24.852], [3.309, 4.795, 24.85], [8.23, 6.548, 23.039], [4.636, 2.763, 16.323], [5.457, 3.014, 20.726], [2.861, 8.378, 19.461], [0.501, 8.295, 24.794], [6.819, 8.273, 21.194], [5.701, 10.045, 22.842], [5.411, 10.04, 20.714], [4.333, 4.704, 21.015], [10.487, 6.625, 20.804], [0.455, 3.044, 22.835], [5.75, 1.294, 24.798], [2.984, 3.045, 23.035], [8.561, 8.297, 24.852], [4.455, 3.044, 24.425], [6.789, 10.166, 19.266], [7.119, 1.296, 23.327], [3.308, 1.296, 24.849], [7.493, 9.686, 14.994], [8.552, 8.544, 17.267], [7.12, 4.796, 23.325], [9.328, 10.072, 19.246], [5.359, 6.538, 20.723], [0.23, 10.04, 20.752], [0.452, 10.044, 22.836], [6.881, 1.39, 21.169], [0.453, 6.545, 22.837], [8.562, 4.797, 24.851], [8.042, 8.49, 19.502], [7.117, 8.296, 23.329], [1.871, 4.793, 23.32], [4.312, 1.331, 20.903], [2.843, 4.587, 19.524], [2.806, 1.224, 19.432], [9.59, 4.762, 20.905], [4.452, 10.044, 24.426], [1.578, 8.223, 21.149], [9.571, 1.271, 21.035], [1.585, 4.898, 21.092], [8.184, 4.689, 19.365], [1.869, 1.295, 23.319], [9.706, 6.545, 24.423], [9.509, 8.377, 21.046], [5.75, 4.794, 24.796], [9.217, 2.949, 19.211], [4.453, 6.543, 24.426], [5.705, 3.044, 22.841], [8.167, 1.218, 19.515], [9.588, 5.11, 17.643], [3.741, 7.939, 17.391], [3.308, 8.295, 24.848], [7.188, 3.535, 16.418], [0.501, 1.296, 24.791], [6.668, 2.781, 18.953], [4.266, 8.278, 20.98], [8.433, 0.813, 17.085], [0.163, 2.996, 20.74], [2.98, 10.045, 23.036], [8.23, 10.046, 23.039], [5.749, 8.295, 24.801], [2.484, 1.193, 17.282], [4.134, 3.073, 19.023], [9.097, 4.102, 12.092], [6.14, 7.429, 16.158], [0.998, 6.969, 18.978], [1.62, 1.235, 21.181], [0.406, 1.929, 15.585], [2.412, 3.159, 14.6], [8.751, 6.61, 19.489], [2.742, 0.308, 14.478], [0.568, 7.052, 16.104], [1.373, 4.537, 13.791], [6.273, 5.226, 18.418], [0.015, 4.74, 14.745], [5.813, 3.593, 17.376], [3.753, 6.422, 19.338], [4.033, 10.028, 19.194], [2.721, 5.572, 14.62], [1.514, 0.712, 15.89], [3.827, 4.19, 15.123], [2.057, 4.941, 17.515], [4.841, 4.031, 13.658], [8.897, 9.897, 16.205], [5.191, 6.91, 17.43], [1.371, 5.868, 12.421], [8.411, 9.653, 13.355], [0.598, 5.992, 17.412], [1.565, 2.937, 19.323], [0.411, 9.942, 16.573], [1.571, 10.02, 19.25]]}, "structure_after_r2SCAN": {"cell_angstrom": [10.5, 10.5, 30.0], "elements": "O O O Si O Si Si Si Si O O O Si O O Si O O Si O Si O O Si O Si O Si O Si O O O O O Si O O Si O Si O O O O O O Si O O O O O O O Si O Si Si Si Si O Si O O O O O Si O O O O Hf O Hf Hf O O O O O O O O O Hf Hf O O O Hf O Hf O O O O Hf O Hf O O O Hf O Hf Hf O O O O Hf Hf Hf O Hf Hf O Hf O O O Hf Hf Hf O O O Hf O Hf O O O O O O O O Hf O O O O O O O O O O O O O O Mo O O Mo O O O Mo Ti O O Mo Mo O Ti Mo O O O", "tags": "101001111001011111000011000010001111110101010010000100011110101101010100221221221222211121211122222122112111212212211112111122121221112121111222111111111111111111111111111111", "positions_angstrom": [[2.742, 5.239, 10.114], [8.64, 5.703, 7.428], [1.973, 9.756, 9.042], [5.654, 4.928, 6.619], [6.681, 10.021, 8.728], [6.04, 0.97, 9.005], [10.38, 3.304, 11.327], [2.527, 6.372, 11.26], [1.541, 4.769, 9.126], [6.353, 4.644, 8.065], [8.553, 8.902, 7.31], [1.061, 3.183, 12.431], [1.719, 0.686, 8.409], [10.048, 9.95, 14.225], [7.32, 5.968, 11.578], [8.536, 0.943, 10.584], [4.637, 0.951, 9.821], [8.113, 0.402, 12.055], [2.967, 1.622, 5.84], [2.766, 3.223, 5.529], [8.082, 9.222, 8.808], [2.188, 3.916, 7.898], [7.979, 7.836, 9.677], [3.36, 1.655, 10.571], [8.873, 7.211, 5.281], [7.969, 4.474, 8.275], [9.904, 9.843, 5.269], [2.728, 4.519, 6.483], [9.796, 1.906, 10.791], [0.227, 0.651, 5.81], [0.451, 7.987, 6.651], [4.494, 1.259, 5.347], [6.642, 3.379, 11.786], [9.061, 10.226, 9.634], [8.214, 4.355, 9.816], [2.718, 8.369, 9.275], [2.009, 1.738, 9.656], [6.24, 8.286, 11.546], [8.563, 2.838, 5.887], [4.029, 3.006, 11.235], [8.208, 5.837, 5.858], [7.247, 1.653, 9.867], [2.876, 1.287, 7.434], [5.044, 1.437, 13.04], [8.455, 3.114, 7.501], [5.592, 3.574, 5.753], [2.843, 0.76, 11.812], [9.53, 8.482, 6.097], [0.432, 0.506, 7.426], [6.58, 5.996, 5.81], [1.726, 0.815, 5.148], [1.872, 7.629, 10.461], [4.114, 5.325, 6.744], [0.811, 6.047, 8.437], [7.326, 1.817, 5.472], [7.616, 7.514, 11.236], [4.289, 9.35, 12.667], [3.81, 0.34, 13.029], [4.645, 8.287, 11.504], [1.43, 6.865, 7.185], [5.199, 2.946, 12.386], [1.761, 5.754, 6.034], [7.776, 4.448, 11.367], [0.422, 4.046, 10.003], [8.563, 4.352, 5.202], [3.951, 6.857, 11.873], [5.712, 1.647, 7.586], [4.178, 8.602, 9.959], [5.797, 2.002, 6.015], [8.714, 8.091, 12.277], [2.737, 7.598, 7.815], [9.898, 2.016, 5.506], [8.664, 3.049, 22.821], [10.137, 10.048, 24.205], [6.523, 7.591, 18.714], [10.139, 3.048, 24.206], [2.3, 8.298, 23.102], [7.298, 4.792, 20.823], [0.933, 4.796, 24.573], [3.413, 6.548, 22.818], [5.051, 5.157, 16.499], [6.134, 6.55, 22.624], [8.992, 1.299, 24.634], [3.741, 4.798, 24.632], [8.662, 6.551, 22.822], [4.995, 2.76, 16.155], [5.89, 3.01, 20.52], [3.3, 8.376, 19.242], [0.932, 8.298, 24.576], [7.237, 8.272, 20.983], [6.133, 10.048, 22.624], [5.834, 10.029, 20.505], [4.747, 4.699, 20.797], [10.902, 6.621, 20.598], [0.886, 3.047, 22.618], [6.181, 1.298, 24.581], [3.415, 3.048, 22.817], [8.992, 8.3, 24.634], [4.887, 3.047, 24.208], [7.218, 10.168, 19.08], [7.55, 1.299, 23.109], [3.74, 1.299, 24.631], [7.734, 9.669, 14.9], [8.904, 8.504, 17.103], [7.552, 4.799, 23.108], [9.76, 10.075, 19.04], [5.795, 6.517, 20.502], [0.655, 10.037, 20.538], [0.884, 10.047, 22.619], [7.313, 1.402, 20.962], [0.884, 6.548, 22.619], [8.993, 4.801, 24.633], [8.474, 8.492, 19.308], [7.548, 8.299, 23.111], [2.302, 4.796, 23.102], [4.741, 1.332, 20.692], [3.268, 4.592, 19.304], [3.229, 1.215, 19.235], [10.005, 4.751, 20.688], [4.884, 10.048, 24.209], [2.004, 8.209, 20.925], [10.0, 1.276, 20.824], [2.007, 4.923, 20.864], [8.611, 4.689, 19.138], [2.301, 1.298, 23.102], [10.138, 6.548, 24.205], [9.937, 8.384, 20.85], [6.182, 4.797, 24.578], [9.66, 2.948, 18.983], [4.885, 6.547, 24.208], [6.136, 3.047, 22.624], [8.594, 1.227, 19.308], [9.959, 5.159, 17.454], [4.166, 7.96, 17.177], [3.74, 8.298, 24.63], [7.546, 3.558, 16.245], [0.932, 1.299, 24.573], [7.1, 2.8, 18.764], [4.694, 8.266, 20.756], [8.756, 0.803, 16.926], [0.584, 2.998, 20.527], [3.412, 10.048, 22.818], [8.661, 10.049, 22.821], [6.18, 8.298, 24.583], [2.781, 1.238, 17.128], [4.573, 3.077, 18.804], [9.181, 4.108, 12.092], [6.556, 7.362, 15.94], [1.386, 6.958, 18.742], [2.047, 1.228, 20.968], [0.622, 1.92, 15.463], [2.666, 3.111, 14.527], [9.149, 6.609, 19.327], [2.953, 0.26, 14.411], [0.968, 7.088, 15.896], [1.587, 4.468, 13.751], [6.656, 5.239, 18.244], [0.292, 4.716, 14.782], [6.171, 3.602, 17.203], [4.182, 6.419, 19.104], [4.466, 10.03, 18.977], [2.951, 5.531, 14.52], [1.76, 0.732, 15.787], [4.065, 4.181, 15.057], [2.438, 4.918, 17.29], [5.028, 4.046, 13.562], [9.187, 9.878, 16.053], [5.602, 6.91, 17.234], [1.527, 5.811, 12.398], [8.591, 9.628, 13.248], [0.989, 5.997, 17.178], [2.011, 2.944, 19.138], [0.7, 9.917, 16.421], [2.004, 10.009, 19.042]]}, "run_times": ["melt and quench of 2 cells with the learned potential PET-MAD, 64 runs (174 atoms): 2,381 to 6,620 s each on 4 vCPUs (AMD EPYC, Intel Xeon).", "r²SCAN relaxation, 127 runs (174 atoms): 99 to 1,526 s each on 16 vCPUs (AMD EPYC, Intel Xeon).", "HSE06 single point, 4 runs (174 atoms): 614 to 946 s each on 16 vCPUs (AMD EPYC, Intel Xeon)."]}